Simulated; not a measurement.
{"formula": "Ti4Nb3", "space_group": "P2_1/m", "property": "altermagnetism and spin splitting", "method": {"name": "r²SCAN", "program": "dft", "known_error": "Its classing of a given order agreed with a second analysis for all 137 antiferromagnets in our tests, so it is as sure as the calculated order and structure."}, "notes": ["In the calculated order, spins are parallel out to 2.78 Å, and opposed in all of the Ti4–Ti4 pairs at 2.80 Å and in all of the Ti1–Ti2 pairs at 2.88 Å. An element's sites are numbered as they come in the structure. The real crystal's pattern can be another.", "The remaining notes are on the crystal's structure and ground state.", "r²SCAN can give a metal moments that are too large, or that the real one lacks, and can choose the wrong order."], "caution": "The crystal's structure or ground state is in some doubt; see the notes after the results.", "values": {"is_altermagnet": false, "largest_spin_moment_within_a_sphere_μB": 0.84}, "structure": {"cell": {"a": 7.349, "b": 4.477, "c": 8.149, "beta": 112.81}, "sites": [["Ti", "2e", 0.0835, 0.25, 0.1059], ["Ti", "2e", 0.2203, 0.25, 0.8196], ["Ti", "2e", 0.654, 0.25, 0.9584], ["Ti", "2e", 0.9386, 0.25, 0.3885], ["Nb", "2e", 0.3572, 0.25, 0.5381], ["Nb", "2e", 0.5067, 0.25, 0.254], ["Nb", "2e", 0.7946, 0.25, 0.6729]], "relaxed_in": "r²SCAN", "starting_structure": "a calculated one from the Open Quantum Materials Database"}, "ground_state": {"method": "r²SCAN", "program": "dft", "energy_above_hull_meV_per_atom": 53, "magnetic_order": "antiferromagnetic", "kind_of_order_is_decided_in_this_method": false}, "notes_on_the_results": {"notes": ["It isn't an altermagnet, since a translation takes one spin's atoms to the other's, which makes the two spins' bands the same at every k-point. None of the orders that were searched is one.", "The remaining notes are on the crystal's structure and ground state.", "The magnetic order is undecided, since the lowest states are too close to rank with confidence."]}}